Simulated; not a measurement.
{"what": "The passage of one Cd atom through monolayer h-BN with a six-atom hole (one ring) whose 6 rim atoms each carry one H.", "series": ["Metals through monolayer h-BN with a six-atom hole (one ring) whose 6 rim atoms each carry one H (the metal changes)", "Cd through openings in monolayer h-BN (the opening changes)", "Cd through sheets with a six-atom hole (one ring) whose 6 rim atoms each carry one H (the sheet changes)"], "method": "Plane-wave PAW DFT in our DFT code, with a smooth cutoff about 510 eV, Gaussian smearing of 0.01 eV, a dipole correction and a search for lower electronic states at each minimum and top. Structures, and every value that names no other method, are from r²SCAN+rVV10 on Γ alone, at its own lattice constant. The values of HSE06+rVV10, rev-vdW-DF2, RPBE are single points at those structures, and not their own minima or saddles. HSE06's rVV10 has our DFT code's own fitted damping. RPBE has no dispersion. The periodic cell is neutral, with one guest, and the sheet free-standing, with no substrate, metal film or field. Energies are static, with no zero-point or thermal terms, and with collinear spin and no spin–orbit coupling.", "search": "The learned potential PET-MAD-S 1.6 proposed the structures: it dropped the atom on up to ten spots of each face (or of one, where they're alike) and put it at 16 random places in the sheet, all within 3.5 Å of the defect's middle, and relaxed 5 ways through, of which 2 had their minima relaxed in DFT. The minima and tops given here were then relaxed in r²SCAN+rVV10, with every atom free and the cell fixed, the tops by a climbing elastic band. The atom was also dropped into the widest channel in r²SCAN+rVV10 itself. The path is the lowest over all those hops, which may be joined through copies by symmetry. Hops that looked far lower than the highest weren't climbed. No path was tried on which the atom stays behind in place of one of the sheet's, so a lower route may exist.", "lab_check": "The barriers are unchecked, as we found no measured one for a metal's passage through a known opening. Against related measurements, mostly on supported sheets or bulk crystals, r²SCAN+rVV10 missed two of our marks. Taking a top under the free atom's energy plus 0.3 eV as passable, it gave 4 of 5 reported outcomes (3 of them inferred with DFT's help), but not the only one that was blocked, Au at bilayer silica. For K on graphene it gave a binding 46% (0.46 eV) stronger, and a height just over 7% lower, than those on graphite, against marks of 25% and 7%. It met our marks on 6 bond lengths in graphene's holes (1.2% off on average; 4 are EXAFS fits of N-doped carbon powders) and on adatoms' sites and magnetism (5 of 6 right, but not Co's site).", "known_errors": "The search can miss a lower path or minimum. A second one, with other random starts and twice the effort, moved 5 of 58 random cases' barriers by over 0.1 eV: one down by 0.4 eV (53%), and four up by 8 to 14%. Another learned potential led DFT to a barrier over 0.1 eV lower in 2 of 27 (by 4 to 5%), and to such a deeper minimum in 1 of 28 (by 7% of its binding). Cells about twice as large moved 10 barriers by 0.05 eV on average (1.5% of their mean, but 45% of the smallest), and their binding energies by up to 7%, though the cases that depend most on the k-mesh weren't among them. In 4 cases VASP, on the same structures, differed by up to 0.02 eV in the barrier (at most 8%) and up to 0.13 eV in the binding energy (29% of that one).", "definitions": "A minimum counts if the guest has pulled none of the sheet's atoms from its place and lies within 4.3 Å of the defect's axis, or else only where no other was found. A landing is the lowest such one that an atom dropped from that side relaxed into, which can lie within the sheet, or at which the proposed paths stopped at over 0.5 Å from the middle on that side, if the way from there has the same top. A barrier is the path's top over that landing, so it leaves out the energy to get away again afterwards. The binding energy is the free atom's and the empty sheet's, less that of the deepest minimum that counts, which needn't lie on the path. A height is over the sheet's middle plane, as that lies about the atom. The solid metal is hcp Cd.", "empty_sheet": {"cell": "B33N33H6", "unstrained_lattice_constant_A": 2.499, "faces_are_alike": true, "widest_straight_channel_radius_to_the_nuclei_A": 1.73, "buckling_A": 0.03, "cell_moment_muB": {"r²SCAN+rVV10": 0.0, "HSE06+rVV10": 0.0, "rev-vdW-DF2": 0.0, "RPBE": 0.0}, "highest_filled_and_lowest_empty_level_from_the_upper_vacuum_eV": {"r²SCAN+rVV10": [-6.09, -1.19], "HSE06+rVV10": [-6.64, -1.07]}, "about": "This is the lowest form that was found from starts near the plain cut. One whose atoms have hopped to other sites could be lower.", "largest_move_as_the_opening_relaxed_A": 0.18}, "free_atom_moment_muB": {"r²SCAN+rVV10": 0.0, "HSE06+rVV10": 0.0, "rev-vdW-DF2": 0.0, "RPBE": 0.0}, "energies": {"barrier_from_above_eV": {"r²SCAN+rVV10": 1.87, "HSE06+rVV10": 2.07, "rev-vdW-DF2": 1.89, "RPBE": 1.97}, "binding_energy_eV": {"r²SCAN+rVV10": 0.19, "HSE06+rVV10": 0.17, "rev-vdW-DF2": 0.12, "RPBE": -0.14}, "top_over_the_free_atom_eV": {"r²SCAN+rVV10": 1.68, "HSE06+rVV10": 1.91, "rev-vdW-DF2": 1.76, "RPBE": 2.12}, "deepest_minimum_over_the_solid_metal_eV": {"r²SCAN+rVV10": 1.13}, "top_over_the_solid_metal_eV": {"r²SCAN+rVV10": 3.01}, "deepest_minimum_over_an_adatom_on_the_perfect_sheet_eV": {"r²SCAN+rVV10": -0.02, "HSE06+rVV10": -0.01, "rev-vdW-DF2": 0.01, "RPBE": 0.02}, "top_over_an_adatom_on_the_perfect_sheet_eV": {"r²SCAN+rVV10": 1.85, "HSE06+rVV10": 2.07, "rev-vdW-DF2": 1.89, "RPBE": 2.0}}, "agreement": {"barrier_from_above": "The 4 functionals span 0.20 eV (11% of r²SCAN+rVV10's value), and agree on the sign.", "binding_energy": "The 4 functionals span 0.33 eV (174% of r²SCAN+rVV10's value), and differ in sign.", "top_over_the_free_atom": "The 4 functionals span 0.44 eV (26% of r²SCAN+rVV10's value), and agree on the sign."}, "rates": {"about": "log₁₀ of the passages a second of an atom at the upper landing, by Arrhenius's law with an assumed, and not calculated, attempt frequency of 10¹³ per second. It leaves out getting away on the far side, and the atom's leaving by easier ways.", "at_100_C": {"r²SCAN+rVV10": -12.3, "HSE06+rVV10": -15.0, "rev-vdW-DF2": -12.5, "RPBE": -13.6, "spread_in_decades": 2.7}, "at_400_C": {"r²SCAN+rVV10": -1.0, "HSE06+rVV10": -2.5, "rev-vdW-DF2": -1.2, "RPBE": -1.7, "spread_in_decades": 1.5}}, "landing_from_above": {"height_A": 2.63, "nearest_neighbours_A": {"H": [3.25, 3.26, 3.27, 3.29, 3.29, 3.31], "B": [3.9, 3.95, 4.01]}, "guest_hirshfeld_moment_muB": 0.0, "guest_bader_charge_e": 0.05, "largest_move_of_a_sheet_atom_A": 0.31, "cell_moment_muB": {"r²SCAN+rVV10": 0.0, "HSE06+rVV10": 0.0, "rev-vdW-DF2": 0.0, "RPBE": 0.0}, "highest_filled_and_lowest_empty_level_from_the_upper_vacuum_eV": {"r²SCAN+rVV10": [-5.74, -1.41], "HSE06+rVV10": [-5.91, -1.31]}}, "top_of_the_path": {"height_A": 0.28, "nearest_neighbours_A": {"H": [2.21, 2.21, 2.3, 2.37, 2.37]}, "guest_hirshfeld_moment_muB": 0.0, "guest_bader_charge_e": 0.15, "largest_move_of_a_sheet_atom_A": 1.53, "cell_moment_muB": {"r²SCAN+rVV10": 0.0, "HSE06+rVV10": 0.0, "rev-vdW-DF2": 0.0, "RPBE": 0.0}, "highest_filled_and_lowest_empty_level_from_the_upper_vacuum_eV": {"r²SCAN+rVV10": [-4.71, -1.91], "HSE06+rVV10": [-4.99, -1.77]}, "energy_of_bending_the_sheet_alone_eV": 0.99}, "path": {"about": "From above to below, in r²SCAN+rVV10. Energies count from the landing from above, and the images' include the smearing's entropy.", "steps": [{"minimum_eV": 0.0, "height_A": 2.63, "nearest_neighbours_A": {"H": [3.25, 3.26, 3.27, 3.29, 3.29, 3.31], "B": [3.9, 3.95, 4.01]}}, {"hop": "climbed", "top_eV": 1.87, "images_height_A": [2.63, 2.71, 2.37, 1.92, 0.28, -1.35, -2.42, -2.57, -2.63], "images_eV": [0.0, 0.02, 0.25, 0.82, 1.87, 0.92, 0.19, 0.02, 0.0], "images_cell_moment_muB": [0, 0, 0, 0, 0, 0, 0, 0, 0]}, {"minimum_eV": 0.0, "height_A": -2.63, "nearest_neighbours_A": {"H": [3.25, 3.26, 3.27, 3.29, 3.29, 3.31], "B": [3.9, 3.95, 4.01]}}], "crosses_this_far_from_the_axis_A": 0.1, "higher_paths_tops_eV": [2.36]}, "structures": {"about": "Cartesian positions in Å, from r²SCAN+rVV10, of the guest and of 24 of the sheet's atoms about its way.", "cell": [[14.996, 0.0, 0.0], [-7.498, 12.987, 0.0], [0.0, 0.0, 14.0]], "empty": ["B -1.25 3.62 0.00", "N 0.00 2.95 0.00", "B 2.51 -2.89 0.01", "N 2.56 -1.48 0.01", "B 2.53 1.46 0.01", "N 3.75 0.73 0.01", "B 1.25 3.62 0.00", "N 2.51 2.89 0.01", "B 3.76 -0.72 0.01", "N -3.75 0.73 -0.01", "B -2.51 -2.89 -0.01", "N -1.25 -3.62 -0.01", "B -3.76 -0.72 -0.01", "N -2.56 -1.48 -0.02", "B -2.53 1.46 -0.01", "N -2.51 2.89 0.00", "B 0.00 -2.92 0.00", "N 1.25 -3.62 0.00", "H 0.00 -1.73 -0.01", "H -1.69 -0.97 -0.02", "H -1.50 0.86 -0.01", "H 0.00 1.95 0.01", "H 1.50 0.86 0.01", "H 1.69 -0.97 0.02"], "landing_from_above": ["Cd -0.18 0.01 2.57", "B -1.25 3.62 -0.07", "N 0.00 2.95 -0.08", "B 2.51 -2.89 0.05", "N 2.55 -1.48 0.07", "B 2.53 1.46 -0.01", "N 3.75 0.73 0.05", "B 1.25 3.62 -0.02", "N 2.51 2.89 0.00", "B 3.76 -0.72 0.06", "N -3.76 0.73 -0.12", "B -2.51 -2.89 -0.08", "N -1.25 -3.62 -0.05", "B -3.76 -0.72 -0.11", "N -2.56 -1.48 -0.14", "B -2.53 1.46 -0.18", "N -2.51 2.89 -0.10", "B 0.00 -2.92 -0.07", "N 1.25 -3.61 0.01", "H 0.00 -1.73 -0.17", "H -1.69 -0.97 -0.19", "H -1.50 0.87 -0.31", "H 0.00 1.95 -0.11", "H 1.50 0.86 -0.09", "H 1.68 -0.97 0.06"], "top_of_the_path": ["Cd -0.06 0.03 0.28", "B -1.25 3.64 -0.47", "N 0.03 2.99 -0.48", "B 2.52 -2.92 0.60", "N 2.63 -1.52 0.88", "B 2.60 1.55 0.68", "N 3.78 0.74 0.52", "B 1.26 3.62 -0.12", "N 2.50 2.89 0.15", "B 3.79 -0.72 0.60", "N -3.78 0.72 -0.60", "B -2.51 -2.90 -0.12", "N -1.25 -3.61 0.14", "B -3.77 -0.73 -0.47", "N -2.58 -1.52 -0.49", "B -2.60 1.50 -0.92", "N -2.51 2.91 -0.60", "B -0.05 -3.03 0.68", "N 1.25 -3.64 0.52", "H -0.15 -2.07 1.38", "H -1.71 -1.05 -0.71", "H -1.71 0.99 -1.52", "H 0.05 2.01 -0.70", "H 1.71 1.16 1.38", "H 1.78 -1.03 1.14"]}, "run_times": ["relaxation with r²SCAN+rVV10 in our DFT code (2 atoms): 4 s on 8 vCPUs (AMD EPYC).", "starting structures, relaxed by the learned potential PET-MAD-S 1.6 (72 atoms): 82 s on 4 vCPUs (AMD EPYC).", "r²SCAN+rVV10 relaxations in our DFT code, with searches for lower electronic states, 9 runs (72 to 73 atoms): 33 to 292 s each on 16 vCPUs (AMD EPYC, Intel Xeon).", "a search for resting places and paths, by the learned potential PET-MAD-S 1.6 (73 atoms): 643 s on 8 vCPUs (AMD EPYC).", "r²SCAN+rVV10 climbing elastic band in our DFT code, with a search for lower electronic states at its top, 2 runs (73 atoms): 339 to 585 s each on 16 vCPUs (Intel Xeon).", "single points in our DFT code, with searches for lower electronic states, by r²SCAN+rVV10, rev-vdW-DF2, RPBE, 4 runs (1 to 73 atoms): 33 to 83 s each on 16 vCPUs (AMD EPYC, Intel Xeon).", "HSE06+rVV10 single point in our DFT code, started from r²SCAN+rVV10's, with searches for lower electronic states, 2 runs (73 atoms): 24 to 27 s each on one H100.", "single points in our DFT code, with searches for lower electronic states, by r²SCAN+rVV10 (72 atoms): 22 s on 16 vCPUs (AMD EPYC).", "HSE06+rVV10 single point in our DFT code, started from r²SCAN+rVV10's, with searches for lower electronic states, 2 runs (1 to 72 atoms): 11 to 22 s each on one H200.", "r²SCAN+rVV10 relaxation of the solid metal in our DFT code (2 atoms): 16 s on 8 vCPUs (Intel Xeon)."]}